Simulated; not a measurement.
{"formula": "C26H24CoN10O4S4", "space_group": "P-1", "property": "orbital make-up of the electronic states", "method": {"name": "r²SCAN+rVV10, with Löwdin's projections of the states", "program": "our DFT code", "known_error": "In our tests on 61 crystals, our DFT code and VASP agreed within 0.05 eV on a centre and 1 point on a share nine times in ten, but another choice of orbitals often changes a share by 10 to 60% of itself, and typically moves a centre by 0.1 eV, or by 0.3 for an early metal's d and 0.7 for a metal's p."}, "notes": ["Our DFT code projects the states on free atoms' orbitals, made orthogonal by Löwdin's method, and our own script averages over energy, so counts and shares are approximate.", "A shell's centre is the mean energy of the middle 80% of its filled states, over all its element's atoms, and its marks are the means around their 10% and 90% points. Its count includes its share of the bonds, so a formally empty shell has one too.", "What a shell has below the lowest energy that is counted, as in the 2s bands of N, O and F, is left out, so its count can be short.", "Energies are from the valence-band top, and states are counted down to −12 eV. A shell may have gaps between its marks, so its centre is a mean and needn't be a level. Weight in a distant band can pull a mark far out, and the centre too.", "The shares of the highest filled and the lowest empty state are means over any states that are degenerate with them. Those within 0.3 eV can differ, since a flatter band nearby can outweigh that state.", "The rest of the states lies in shells that aren't named, such as most elements' outer s, or in no orbital, as between the atoms. Most metals' empty p shells aren't projected on, so their neighbours' counts and shares take in part of that weight.", "The remaining notes are on the crystal's structure and ground state.", "Without a U, the gap in r²SCAN+rVV10 of a compound with moments on an open d shell can be several times too narrow.", "r²SCAN+rVV10 can choose the wrong magnetic order, or give one to a crystal that really has none."], "caution": "The crystal's structure or ground state is in some doubt; see the notes after the results.", "values": {"filled_shells": {"Co 3d": {"electrons_per_atom": 7.2, "centre_eV": -2.01, "lower_mark_eV": -5.4, "upper_mark_eV": -0.1}, "C 2p": {"electrons_per_atom": 2.4, "centre_eV": -5.97, "lower_mark_eV": -9.4, "upper_mark_eV": -2.6}, "O 2p": {"electrons_per_atom": 5.0, "centre_eV": -5.37, "lower_mark_eV": -8.9, "upper_mark_eV": -2.7}, "N 2p": {"electrons_per_atom": 3.3, "centre_eV": -4.84, "lower_mark_eV": -8.9, "upper_mark_eV": -2.0}, "H 1s": {"electrons_per_atom": 0.5, "centre_eV": -7.24, "lower_mark_eV": -9.5, "upper_mark_eV": -4.5}, "S 3p": {"electrons_per_atom": 4.0, "centre_eV": -3.87, "lower_mark_eV": -7.8, "upper_mark_eV": -1.1}}, "shares_within_0.3_eV_of_the_valence_band_top_percent": {"Co 3d": 79, "S 3p": 10, "C 2p": 5, "N 2p": 4, "O 2p": 1, "the rest": 1}, "shares_within_0.3_eV_of_the_conduction_band_bottom_percent": {"C 2p": 59, "N 2p": 22, "S 3p": 13, "Co 3d": 2, "the rest": 3}, "shares_of_the_highest_filled_state_percent": {"Co 3d": 72, "S 3p": 16, "N 2p": 5, "C 2p": 5, "O 2p": 2, "the rest": 1}, "shares_of_the_lowest_empty_state_percent": {"C 2p": 60, "N 2p": 23, "S 3p": 14, "the rest": 3}, "other_spins_edge_below_the_valence_band_top_eV": 0.43, "other_spins_edge_above_the_conduction_band_bottom_eV": 0.0, "top_and_bottom_have_opposite_spins": true}, "structure": {"cell": {"a": 6.898, "b": 8.114, "c": 14.703, "alpha": 107.14, "beta": 92.63, "gamma": 112.62}, "sites": [["Co", "1a", 0, 0, 0], ["C", "2i", 0.0412, 0.9295, 0.1909], ["C", "2i", 0.0144, 0.116, 0.7276], ["C", "2i", 0.0828, 0.658, 0.6373], ["C", "2i", 0.2084, 0.704, 0.5699], ["C", "2i", 0.2322, 0.7295, 0.9794], ["C", "2i", 0.2216, 0.1507, 0.7101], ["C", "2i", 0.291, 0.0875, 0.8545], ["C", "2i", 0.2861, 0.1939, 0.6241], ["C", "2i", 0.3509, 0.6425, 0.7271], ["C", "2i", 0.3623, 0.1379, 0.7761], ["C", "2i", 0.4154, 0.7145, 0.5815], ["C", "2i", 0.4504, 0.2511, 0.4905], ["C", "2i", 0.4887, 0.6872, 0.6638], ["O", "2i", 0.1616, 0.5357, 0.1899], ["O", "2i", 0.2533, 0.2475, 0.0932], ["N", "2i", 0.093, 0.0547, 0.8715], ["N", "2i", 0.1497, 0.6247, 0.7138], ["N", "2i", 0.1631, 0.2101, 0.5593], ["N", "2i", 0.1945, 0.8633, 0.9925], ["N", "2i", 0.2558, 0.2429, 0.4843], ["H", "2i", 0.0792, 0.3533, 0.372], ["H", "2i", 0.0996, 0.8746, 0.3213], ["H", "2i", 0.0406, 0.4763, 0.221], ["H", "2i", 0.0956, 0.5562, 0.1372], ["H", "2i", 0.1415, 0.7281, 0.5094], ["H", "2i", 0.199, 0.9555, 0.1736], ["H", "2i", 0.2176, 0.355, 0.1269], ["H", "2i", 0.3817, 0.3026, 0.0675], ["H", "2i", 0.3937, 0.0705, 0.9056], ["H", "2i", 0.4022, 0.6177, 0.7908], ["H", "2i", 0.3506, 0.3018, 0.3223], ["H", "2i", 0.5269, 0.1697, 0.7681], ["S", "2i", 0.2827, 0.544, 0.9623], ["S", "2i", 0.4656, 0.7781, 0.4052]], "relaxed_in": "r²SCAN+rVV10", "starting_structure": "a measured one from the Crystallography Open Database"}, "ground_state": {"method": "r²SCAN+rVV10", "program": "our DFT code", "energy_above_hull_meV_per_atom": 237, "magnetic_order": "ferromagnetic", "kind_of_order_is_decided_in_this_method": false}, "notes_on_the_results": {"notes": ["The remaining notes are on the crystal's structure and ground state.", "Its volume ends 7% smaller than in the measured structure from which it began. The calculation leaves out thermal and zero-point expansion.", "The magnetic order is undecided, since the lowest states are too close to rank with confidence.", "With one of its ions in another spin state, the crystal lies lower than in the state to which the values belong."]}, "run_times": {"this_property": ["Our DFT code, r²SCAN+rVV10 single point with density of states (69 atoms, 60 k-points, 288-point k-mesh for the density of states, spin-polarised): 19 min on 16 vCPUs (Intel Xeon)."]}}